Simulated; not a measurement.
{"formula": "Zr5AuSb3", "space_group": "P6_3/mcm", "property": "Mössbauer parameters", "of": {"nucleus": "121Sb"}, "method": {"name": "r²SCAN", "program": "dft", "known_error": "In our tests its isomer shifts missed 16 measured ones by 0.5 mm/s on average, and its quadrupole couplings missed 83 measured ones of various elements, three of them Sb's, by 10% in the median."}, "notes": ["The parameters are for atoms at rest. Velocities are for the γ ray of 37.13 keV. The coupling is eQVzz, for the ground level's tabulated quadrupole moment Q of −543 mb (Stone, IAEA, INDC(NDS)-0833, 2021).", "The isomer shift is against InSb, from the density at the nucleus by a straight line that is fitted to the measured shifts of 16 sites. In our tests that line put InSb itself at +0.47 mm/s, and not at zero. How well it ranks similar crystals hasn't been tested.", "Spin–orbit coupling is left out, which can move the gradients at and beside Au and Sb. In our tests it moved some heavy elements' by next to nothing, and Bi's in Bi₂Se₃ by over half."], "structure": {"cell": {"a": 8.721, "c": 5.887}, "sites": [["Zr", "4d", "1/3", "2/3", 0], ["Zr", "6g", 0.2758, 0, 0.25], ["Au", "2b", 0, 0, 0], ["Sb", "6g", 0.6168, 0, 0.25]], "relaxed_in": "r²SCAN", "starting_structure": "a calculated one from the Open Quantum Materials Database"}, "values": {"sites": {"Sb": {"isomer_shift_mm_per_s": 1.92, "quadrupole_coupling_mm_per_s": -1.61, "Vzz_1e21_V_per_m2": 3.67, "asymmetry": 0.58, "Vzz_axis": "along c"}}}, "ground_state": {"method": "r²SCAN", "program": "dft", "energy_above_hull_meV_per_atom": 0, "magnetic_order": "none"}, "notes_on_the_results": {"notes": ["By Löwdin's projections, Sb's valence shell holds 1.49 s and 3.71 p electrons, of which the p orbital along the axis of Vzz holds 1.22 electrons, and the two across it 1.25 each on average. These counts move charge from anions to cations, so they compare only between sites with like neighbours, and to about 0.03 electron. In our tests an imbalance of under 0.2 electron followed the gradient poorly. In a few test crystals an s electron was worth about −19 mm/s of shift, and a p electron +1."]}, "run_times": {"this_property": ["r²SCAN single point with electric field gradients, 2 runs (18 atoms): 10 s (324 k-points) and 16 s (704 k-points) on 16 vCPUs (AMD EPYC).", "r²SCAN single point (18 atoms, 324 k-points): 18 s on 16 vCPUs (AMD EPYC).", "Together these used 12 vCPU-minutes."]}}